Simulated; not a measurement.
{"formula": "PtCuAu", "space_group": "I4mm", "property": "Bader charges", "method": {"name": "r²SCAN, with Bader's analysis of the density", "program": "our DFT code", "known_error": "In our tests on over 100 crystals, our DFT code's and VASP's mean charges of an element differed by 0.01 e in the median, and by about 0.3 e at most, in perchlorates, where our DFT code's match a calculation with all the electrons."}, "notes": ["A Bader charge is not an oxidation state: in a salt it's usually smaller, and in an alloy it also counts how the atoms share the space.", "Our own script averages the atoms' charges, and gives any maximum of the density on a bond between two like atoms of a non-metal or metalloid to those atoms.", "Electrons between the atoms, as in an electride, count as an atom's unless the density has a maximum there.", "The values leave out spin–orbit coupling."], "values": {"mean_charges_e": {"Pt": -0.27, "Cu": 0.41, "Au": -0.13}, "mean_basin_volumes_Å3": {"Pt": 17.0, "Cu": 10.3, "Au": 16.9}}, "structure": {"cell": {"a": 2.823, "c": 11.092}, "sites": [["Pt", "2a", 0, 0, 0], ["Cu", "2a", 0, 0, 0.3489], ["Au", "2a", 0, 0, 0.6872]], "relaxed_in": "r²SCAN", "starting_structure": "a calculated one from the Alexandria database"}, "ground_state": {"method": "r²SCAN", "program": "our DFT code", "energy_above_hull_meV_per_atom": 42, "magnetic_order": "none"}, "run_times": {"this_property": ["Our DFT code, r²SCAN single point with Bader charges (3 atoms, 4,608 k-points): 20 s on 4 vCPUs (AMD EPYC)."]}}